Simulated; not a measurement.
{"formula": "BaOsTeO6", "space_group": "P312", "property": "effective masses", "method": {"name": "r²SCAN without spin–orbit coupling or phonons, as the bare bands' conductivity masses, averaged over each edge's carriers at 300 K", "program": "The DFT code and BoltzTraP2 26.3.1", "known_error": "We have no test on magnets, whose masses depend strongly on the functional."}, "notes": ["A carrier's mass is the harmonic mean over directions.", "The distance to the next band is the least at one k-point, among the states within 0.1 eV of the edge.", "The moments are held in their order, which a real crystal may have lost at 300 K. Another order, even of nearly the same energy, can halve or double a heavy mass.", "Values are capped at 50 mₑ. A heavier mass is only rough, and the interpolation's noise can make it far too light.", "The remaining notes are on the crystal's structure and ground state.", "With spin–orbit coupling a gap in r²SCAN is usually too narrow, so it needn't be nearer the real one than the gap without.", "The magnetic orders were compared without spin–orbit coupling, which is strong on Os, and can change which is lowest.", "r²SCAN can choose the wrong magnetic order, or give one to a crystal that really has none."], "caution": "Some of these results are doubtful; see the notes after them.", "structure": {"cell": {"a": 5.32, "c": 5.744}, "sites": [["Ba", "1a", 0, 0, 0], ["Os", "1d", "1/3", "2/3", 0.5], ["Te", "1f", "2/3", "1/3", 0.5], ["O", "6l", -0.0028, 0.383, 0.6913]], "relaxed_in": "r²SCAN", "starting_structure": "a calculated one from the Alexandria database"}, "values": {"electron_mass_mₑ": 1.3, "electron_masses_by_direction_mₑ": {"in the ab plane": 0.87, "along c": "over 50"}, "electron_density_of_states_mass_mₑ": 2.7, "effective_density_of_conduction_states_at_300_K_per_cm3": 1.1e+20, "distance_to_the_next_conduction_band_of_its_spin_eV": 0.46, "hole_mass_mₑ": 0.82, "hole_masses_by_direction_mₑ": {"in the ab plane": 0.55, "along c": "over 50"}, "hole_density_of_states_mass_mₑ": 2.3, "effective_density_of_valence_states_at_300_K_per_cm3": 8.8e+19, "distance_to_the_next_valence_band_of_its_spin_eV": 0.7}, "ground_state": {"method": "r²SCAN", "program": "dft", "energy_above_hull_meV_per_atom": 38, "magnetic_order": "antiferromagnetic"}, "notes_on_the_results": {"notes": ["Spin–orbit coupling, which is left out, takes much of r²SCAN's gap, so the real masses may be far from these, and even several times lighter.", "Electrons: 0.87 mₑ in the ab plane and 360 along c, with a harmonic mean of 1.31. Their density-of-states mass, with all bands and valleys, is 2.75 mₑ. At the edge's own wavevector, the next band of its spin lies 0.58 eV higher. Among the states within 0.1 eV of the edge, that vertical distance falls to about 0.46 eV.", "Holes: 0.55 mₑ in the ab plane and 4200 along c, with a harmonic mean of 0.82. Their density-of-states mass, with all bands and valleys, is 2.30 mₑ. At the edge's own wavevector, the next band of its spin lies 0.82 eV lower. Among the states within 0.1 eV of the edge, that vertical distance falls to about 0.70 eV.", "The gap of these bands, 0.25 eV, is well under HSE06's, 1.32, but HSE06 can overstate the gaps of such compounds, so either may be the nearer.", "The real crystal may be a metal, without these band edges.", "The magnetic cell is twice as large as the crystal's primitive cell. That folds the bands, so the next band can be the same one, brought from another wavevector.", "The remaining notes are on the crystal's structure and ground state.", "Without a U, the gap in r²SCAN of a compound with moments on an open d shell can be several times too narrow.", "By the formula's charges, its Os has four 5d electrons, and in an octahedron spin–orbit coupling usually leaves such an ion with no moment (J = 0). So the real crystal may well have no moments on Os, and no order of them. In our tests K₂OsBr₆ and Ba₂YIrO₆ kept their moments even with the coupling, though both are really non-magnetic (Warzanowski et al., doi:10.1103/PhysRevB.108.125120, 2023; and Hammerath et al., arXiv:1707.06027, 2017)."]}, "run_times": {"this_property": ["r²SCAN single point with band energies, 7 runs (18 atoms, 196 k-points, spin-polarised): from 15 s (bands at 1 k-point) to 2.0 min (bands at 320 k-points) on 16 vCPUs (Intel Xeon), summing to 6.7 min.", "BoltzTraP2, band interpolation and Boltzmann transport (18 atoms, 6 bands, 229 irreducible k-points): 18 s on 4 vCPUs (Intel Xeon).", "Together these used 1.8 vCPU-hours."]}}